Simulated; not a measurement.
{"formula": "Ca2Pd7Al12", "space_group": "P-6", "property": "plasma frequency and Fermi velocity", "method": {"name": "r²SCAN", "program": "The DFT code and BoltzTraP2 26.3.1", "known_error": "In our tests on 28 metals, its plasma frequencies missed the measured ones by 13% in the median and were mostly too high, most of all in the magnets Fe and FeSn, at 1.7 and 2.6 times the measured."}, "notes": ["BoltzTraP2 interpolated the bands from 464 irreducible k-points. The sums over the Fermi surface are at 300 K, without spin–orbit coupling. The plasma frequency is Drude's, unscreened. All electrons are taken to have one mean free path λ, which isn't calculated. Correlations that make electrons heavier are left out."], "values": {"plasma_frequency_eV": 3.8, "rms_fermi_velocity_1e5_m_per_s": 5.3, "resistivity_times_mean_free_path_1e-16_ohm_m2": 20.4, "lowest_plasma_frequency_eV": 2.65, "highest_plasma_frequency_eV": 5.42, "resistivity_times_mean_free_path_along_best_axis_1e-16_ohm_m2": 11.3, "resistivity_times_mean_free_path_along_worst_axis_1e-16_ohm_m2": 34.2}, "structure": {"cell": {"a": 9.879, "c": 4.183}, "sites": [["Ca", "1a", 0, 0, 0], ["Ca", "1d", "1/3", "2/3", 0.5], ["Pd", "1e", "2/3", "1/3", 0], ["Pd", "3j", 0.0151, 0.4615, 0], ["Pd", "3k", 0.2482, 0.2435, 0.5], ["Al", "3j", 0.1578, 0.7694, 0], ["Al", "3j", 0.3749, 0.206, 0], ["Al", "3k", 0.0133, 0.2808, 0.5], ["Al", "3k", 0.5468, 0.412, 0.5]], "relaxed_in": "r²SCAN", "starting_structure": "a calculated one from the Alexandria database"}, "ground_state": {"method": "r²SCAN", "program": "dft", "energy_above_hull_meV_per_atom": 27, "magnetic_order": "none"}, "notes_on_the_results": {"notes": ["The plasma frequency is 2.65 eV in the ab plane and 5.42 along c, with a root mean square of 3.80. On their own k-mesh, these sums have 0.33 states per eV and atom at the Fermi level.", "The resistivity times λ is 34.2 × 10⁻¹⁶ Ω m² in the ab plane and 11.3 along c, with a harmonic mean of 20.4."]}, "run_times": {"this_property": ["r²SCAN single point with band energies, 7 runs (21 atoms, 160 k-points): from 19 s (bands at 30 k-points) to 55 s (bands at 464 k-points) on 16 vCPUs (AMD EPYC), summing to 4.6 min.", "BoltzTraP2, band interpolation and Boltzmann transport, 4 runs (21 atoms): from 4 s (9 bands, 30 irreducible k-points) to 5 s (10 bands, 464 irreducible k-points) on 4 vCPUs (Intel Xeon), summing to 17 s.", "Together these used 74 vCPU-minutes."]}}